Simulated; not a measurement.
{"property": "core-level binding energies and their shifts (XPS)", "surface": "bare TiN(100)", "species": "GaEt3 (triethylgallium), adsorbed whole. Its Ga is bonded to 1 N of the surface; 1 of its H is bonded to 1 Ti of the surface; 2 of its C are each bonded to 1 Ti of the surface.", "structure_from": "r²SCAN+rVV10 in our DFT code relaxed it, after a search with a learned potential. It's the lowest structure found in which the adsorbate stays whole, and its reactions, which may lead lower, weren't searched for. In that functional it lies at -1.73 eV from the clean slab and the free adsorbate.", "series": ["Core levels after adsorption of compounds of Ga on bare TiN(100), changing the ligands", "Core levels after adsorption of GaEt3 on the metals, nitrides and oxides that meet in selective deposition, changing the surface"], "slab": "The slab was cut from the bulk crystal, with 4 atomic layers. The lowest 2 are held at the bulk's places. Here its cell has 52 Ti, 52 N, Ga, 6 C and 15 H in all, on 1.16 nm², which makes 0.86 of the added species per nm².", "definition": "A binding energy is the energy that takes one electron out of that atom's core shell, with the other electrons relaxed and the nuclei held, as in the main line of an X-ray photoelectron spectrum (XPS). It counts from the Fermi level. For a shift from a gas, the clean face's work function is added. A shift is this line less the other, so that a positive one is a higher binding energy. Its initial-state part is the change in the depth of the shell's Kohn–Sham level without a hole, and its final-state part is the rest, which is negative where the hole is better screened. Satellites, multiplets and vibrations are left out.", "method": "Plane-wave PAW DFT in VASP 6.6.1, in r²SCAN, RPBE and PBEsol, all on that one structure, with a cutoff of 450 eV, real-space projectors, Gaussian smearing of 0.15 eV, a Γ-centred 3×3 mesh, and the Coulomb kernel cut off across the vacuum. The PAW files are Ti_sv, N_GW, Ga_d, C and H. Each energy is the difference of two self-consistent total energies, with and without the hole (ΔSCF). The hole is spherical and has no spin, and the rest of the core is frozen. The runs have no spin. The electron goes to the Fermi level. Our own classical correction, for a charge and its mirror image with the calculated dipole, takes out the repulsion of the hole's periodic images. Charges are Bader's, from critic2, and count the hole's own. They're only a rough guide to a shift, since a hole makes its atom's basin swell, and the border between two atoms of one element moves easily. So a species' gain of Bader electrons overstates what the hole draws from the slab, most of all where its atom is bonded to the surface. A bond here is a distance within about 0.4 Å of the sum of two covalent radii.", "scale": "The calculation gives only differences, so each functional is made to match one measured line of each element, which no shift depends on: Ga 2p3/2 at 1116.4 eV from the Fermi level in gallium (as given by the X-Ray Data Booklet); C 1s at 290.84 eV in CH4 gas (as given by Wang and Chong, 2025); Ti 2p3/2 at 453.8 eV from the Fermi level in titanium (as given by the X-Ray Data Booklet); N 1s at 405.52 eV in NH3 gas (as given by Jana and Herbert, 2023).", "known_errors": "Our lab check was on faces of metals, clean and with atoms or small molecules. r²SCAN missed 19 measured shifts of the substrate's own top atoms by 0.07 eV on average, or 20% of their mean size (RPBE by 0.06 eV and PBEsol by 0.06 eV), and by 0.1 at most, and had the right sign in 15 of the 15 of 0.2 eV or more. It missed 34 binding energies by 0.20 eV on average, or 0.05% (RPBE by 0.26 eV and PBEsol by 0.27 eV), and by 0.7 at most. In a change of those from one species or surface to another it missed by 0.29 eV, or 23% of the changes' mean size. That met our own marks. It had no case like this one, with such a species on this sort of substrate, so these values' errors may be larger. The scale of Ga and Ti is set in a metallic crystal, and carries over to other materials less well. On such scales r²SCAN's binding energies of gases were off from measurements by -0.1 to +0.1 eV for Sn, -1.2 to -0.3 eV for Ti, -1.1 to -0.3 eV for Cr, +0.3 to +0.4 eV for Fe and +0.2 to +0.9 eV for Co (at most 0.3%), and no other element was tested. A distance between such a line and another element's has that error too, and shifts between like compounds should be surer. On the molecules by which we chose the PAW files, r²SCAN's shifts differed on average from those of all-electron PySCF, whose whole core relaxes, by 0.04 eV for Ga (2%; 4 molecules; 0.29 eV in the final-state part alone), 0.05 eV for C (1%; 10 molecules; 0.03 eV in the final-state part alone), 0.09 eV for Ti (3%; 3 molecules; 0.10 eV in the final-state part alone) and 0.04 eV for N (1%; 8 molecules; 0.02 eV in the final-state part alone). In tests on Al, Cu or Ru, a line moved by 0.02 eV on average and 0.07 at most with the holes twice as far apart, at the same coverage (6 holes, in PBEsol); by 0.01 eV on average and 0.02 at most with a finer k-mesh (6 holes, in PBEsol); by 0.04 eV on average and 0.14 at most with a cutoff of 600 eV and exact projectors (6 holes, in r²SCAN). At the top of a tall species the holes' distance moved one by 0.11 eV. No thicker slab of a metal was tested. No shift of a surface species from a free molecule was checked against measurements, and such a one also has the error of the face's vacuum level. The lines are for this coverage, and include the field of the species in the other cells. In three PBEsol tests outside metals, a quarter of the coverage moved a line by 0.14 to 0.37 eV, or 14 to 27% of the species' change to the vacuum level. A line also depends on its structure: bonds 0.02 Å shorter moved one molecule's Hf 4f by 0.22 eV.", "substrate": {"about": "Its own lines are of a hole in a supercell of 128 atoms of the bulk crystal, at the slab's calculated lattice. The scales' crystals have lattices of their own, so even a pure metal's line can differ a little from the one that sets its scale.", "binding_energy_eV": {"Ti 2p3/2": {"r²SCAN": 454.73, "RPBE": 454.75, "PBEsol": 454.76}, "N 1s": {"r²SCAN": 397.22, "RPBE": 397.22, "PBEsol": 397.43}}, "clean_face's_work_function_eV": {"r²SCAN": 2.71, "RPBE": 2.63, "PBEsol": 2.91}, "work_function_with_the_species_in_r²SCAN_eV": 2.88}, "lines": [{"line": "Ga 2p3/2", "atom": "Ga1", "which_is": "Ga in GaEt3, bonded to 3 C, and to N of the surface", "atoms_like_it_with_itself": 1, "bond_lengths_ang": {"C": [2.0, 2.03, 2.04], "surface N": [2.11]}, "height_over_the_clean_face's_outermost_heavy_atom_ang": 2.2, "doubt": "With a hole in every cell the work function is under 2 eV, so the species probably draws too many electrons. In one such test, putting the holes twice as far apart cut those by 30%, and the line by 0.11 eV.", "binding_energy_eV": {"r²SCAN": 1117.34, "RPBE": 1117.2, "PBEsol": 1117.09}, "shifts": [{"from": "free GaEt3's Ga bonded to 3 C", "eV": {"r²SCAN": -2.72, "RPBE": -2.78, "PBEsol": -2.67}, "initial-state_part_in_r²SCAN_eV": -0.58, "final-state_part_in_r²SCAN_eV": -2.14}], "in_r²SCAN": {"bader_charge_without_and_with_the_hole_e": [1.24, 1.47], "species'_gain_of_bader_electrons_with_the_hole": 0.47, "correction_for_the_hole's_images_already_included_eV": -0.04}}, {"line": "C 1s", "atom": "C2", "which_is": "C in GaEt3, bonded to 2 H, C and Ga, and to Ti of the surface", "atoms_like_it_with_itself": 2, "bond_lengths_ang": {"H": [1.1, 1.1], "C": [1.53], "Ga": [2.03], "surface Ti": [2.72]}, "height_over_the_clean_face's_outermost_heavy_atom_ang": 2.6, "doubt": "With a hole in every cell the work function is under 2 eV, so the species probably draws too many electrons. In one such test, putting the holes twice as far apart cut those by 30%, and the line by 0.11 eV.", "binding_energy_eV": {"r²SCAN": 284.68, "RPBE": 284.64, "PBEsol": 284.65}, "shifts": [{"from": "free GaEt3's C bonded to 2 H, C and Ga", "eV": {"r²SCAN": -2.09, "RPBE": -2.18, "PBEsol": -2.06}, "initial-state_part_in_r²SCAN_eV": -0.09, "final-state_part_in_r²SCAN_eV": -2.0}], "in_r²SCAN": {"bader_charge_without_and_with_the_hole_e": [-0.39, -1.17], "species'_gain_of_bader_electrons_with_the_hole": 0.39, "range_of_the_like_atoms'_initial-state_shifts_from_this_one_eV": [0.0, 0.08], "correction_for_the_hole's_images_already_included_eV": -0.06}}, {"line": "C 1s", "atom": "C3", "which_is": "C in GaEt3, bonded to 2 H, C and Ga", "atoms_like_it_with_itself": 1, "bond_lengths_ang": {"H": [1.1, 1.1], "C": [1.53], "Ga": [2.0]}, "height_over_the_clean_face's_outermost_heavy_atom_ang": 3.0, "doubt": "With a hole in every cell the work function is under 2 eV, so the species probably draws too many electrons. In one such test, putting the holes twice as far apart cut those by 30%, and the line by 0.11 eV.", "binding_energy_eV": {"r²SCAN": 284.79, "RPBE": 284.74, "PBEsol": 284.72}, "shifts": [{"from": "free GaEt3's C bonded to 2 H, C and Ga", "eV": {"r²SCAN": -1.98, "RPBE": -2.08, "PBEsol": -1.98}, "initial-state_part_in_r²SCAN_eV": -0.21, "final-state_part_in_r²SCAN_eV": -1.77}], "in_r²SCAN": {"bader_charge_without_and_with_the_hole_e": [-0.33, -1.15], "species'_gain_of_bader_electrons_with_the_hole": 0.42, "correction_for_the_hole's_images_already_included_eV": -0.07}}, {"line": "C 1s", "atom": "C4", "which_is": "C in GaEt3, bonded to 3 H and C", "atoms_like_it_with_itself": 3, "bond_lengths_ang": {"H": [1.09, 1.09, 1.1], "C": [1.53]}, "height_over_the_clean_face's_outermost_heavy_atom_ang": 3.2, "doubt": "With a hole in every cell the work function is under 2 eV, so the species probably draws too many electrons. In one such test, putting the holes twice as far apart cut those by 30%, and the line by 0.11 eV.", "binding_energy_eV": {"r²SCAN": 285.77, "RPBE": 285.68, "PBEsol": 285.6}, "shifts": [{"from": "free GaEt3's C bonded to 3 H and C", "eV": {"r²SCAN": -1.85, "RPBE": -1.97, "PBEsol": -1.84}, "initial-state_part_in_r²SCAN_eV": -0.05, "final-state_part_in_r²SCAN_eV": -1.8}], "in_r²SCAN": {"bader_charge_without_and_with_the_hole_e": [-0.01, -1.13], "species'_gain_of_bader_electrons_with_the_hole": 0.46, "range_of_the_like_atoms'_initial-state_shifts_from_this_one_eV": [-0.11, 0.11], "correction_for_the_hole's_images_already_included_eV": -0.05}}, {"line": "Ti 2p3/2", "atom": "Ti5", "which_is": "surface Ti bonded to 5 N and H, and to C of the species", "atoms_like_it_with_itself": 1, "bond_lengths_ang": {"N": [2.04, 2.08, 2.12, 2.13, 2.17], "H": [2.2], "species C": [2.73]}, "height_over_the_clean_face's_outermost_heavy_atom_ang": -0.1, "binding_energy_eV": {"r²SCAN": 454.8, "RPBE": 454.81, "PBEsol": 454.82}, "shifts": [{"from": "the substrate's own line", "eV": {"r²SCAN": 0.08, "RPBE": 0.06, "PBEsol": 0.06}, "initial-state_part_in_r²SCAN_eV": 0.18, "final-state_part_in_r²SCAN_eV": -0.1}], "in_r²SCAN": {"bader_charge_without_and_with_the_hole_e": [1.82, 1.44], "correction_for_the_hole's_images_already_included_eV": 0.0}}, {"line": "N 1s", "atom": "N6", "which_is": "surface N bonded to 5 Ti, and to Ga of the species", "atoms_like_it_with_itself": 1, "bond_lengths_ang": {"Ti": [2.16, 2.17, 2.17, 2.18, 2.2], "species Ga": [2.11]}, "height_over_the_clean_face's_outermost_heavy_atom_ang": 0.1, "binding_energy_eV": {"r²SCAN": 397.18, "RPBE": 397.17, "PBEsol": 397.38}, "shifts": [{"from": "the substrate's own line", "eV": {"r²SCAN": -0.04, "RPBE": -0.05, "PBEsol": -0.05}, "initial-state_part_in_r²SCAN_eV": 0.0, "final-state_part_in_r²SCAN_eV": -0.04}], "in_r²SCAN": {"bader_charge_without_and_with_the_hole_e": [-1.8, -1.5], "correction_for_the_hole's_images_already_included_eV": 0.0}}, {"line": "Ti 2p3/2", "atom": "Ti7", "which_is": "surface Ti bonded to 5 N, and to C of the species", "atoms_like_it_with_itself": 1, "bond_lengths_ang": {"N": [2.05, 2.08, 2.11, 2.14, 2.18], "species C": [2.72]}, "height_over_the_clean_face's_outermost_heavy_atom_ang": -0.1, "binding_energy_eV": {"r²SCAN": 454.8, "RPBE": 454.81, "PBEsol": 454.81}, "shifts": [{"from": "the substrate's own line", "eV": {"r²SCAN": 0.07, "RPBE": 0.05, "PBEsol": 0.06}, "initial-state_part_in_r²SCAN_eV": 0.17, "final-state_part_in_r²SCAN_eV": -0.1}], "in_r²SCAN": {"bader_charge_without_and_with_the_hole_e": [1.81, 1.44], "correction_for_the_hole's_images_already_included_eV": 0.0}}], "agreement_of_the_functionals": {"shifts_whose_sign_they_agree_on": 4, "shifts_whose_sign_they_disagree_on": 0, "other_shifts_within_0.1_eV_of_zero_in_one_or_more": 3, "their_mean_span": "0.07 eV, or 6% of the shifts' mean size"}, "clean_face's_top_atoms'_binding_energies_in_r²SCAN_eV": ["N bonded to 5 Ti, 0.0 Å deep: 396.83", "Ti bonded to 5 N, 0.2 Å deep: 454.80", "N bonded to 6 Ti, 2.2 Å deep: 397.44", "Ti bonded to 6 N, 2.2 Å deep: 454.55"], "structure": {"about": "In Å, with z along the outward normal. The atoms with lines are numbered, and the rest of the species and the slab's nearest atoms follow.", "cell_ang": [[10.77, 0.0, 0.0], [0.0, 10.77, 0.0], [0.0, 0.0, 21.0]], "atoms": ["Ga1 0.00 0.00 0.00", "C2 1.98 -0.04 0.46", "C3 -0.95 -1.53 0.87", "C4 0.24 2.82 1.07", "Ti5 -0.71 1.83 -2.25", "N6 -0.28 -0.29 -2.07", "Ti7 1.86 0.13 -2.25", "C -2.47 -1.36 0.99", "H -2.94 -2.21 1.49", "H -2.73 -0.46 1.55", "H -2.97 -1.28 0.02", "H -0.72 -2.48 0.38", "H -0.52 -1.62 1.87", "C -0.77 1.83 0.48", "H 1.07 3.00 0.39", "H -0.22 3.78 1.30", "H 0.68 2.44 2.00", "H -1.50 1.54 1.24", "H -1.41 2.37 -0.23", "C 2.44 -1.37 1.08", "H 1.85 -1.62 1.96", "H 2.33 -2.19 0.37", "H 3.49 -1.33 1.39", "H 2.76 0.32 -0.22", "H 1.98 0.74 1.23", "N -0.69 1.79 -4.29", "N 1.79 0.13 -4.29", "N 3.89 0.55 -2.19", "N -1.11 3.87 -2.17", "N 2.22 -1.95 -2.18", "N -2.78 1.37 -2.17", "N 1.39 2.21 -2.17", "Ti 0.13 -2.40 -2.30", "Ti -2.40 -0.71 -2.30", "Ti -0.27 -0.27 -4.27", "N -4.42 -1.12 -2.16", "N -1.94 -2.78 -2.18", "Ti -1.10 3.84 -4.31", "Ti 3.85 0.54 -4.32", "Ti 2.20 -1.93 -4.31", "Ti -2.74 1.37 -4.31", "Ti 1.37 2.18 -4.30", "Ti -3.19 3.45 -2.32", "Ti 4.30 -1.54 -2.32", "Ti 3.45 2.63 -2.32", "Ti 0.97 4.28 -2.31", "N -2.34 -0.70 -4.30", "N 0.14 -2.35 -4.30", "Ti -4.00 -3.20 -2.32"]}, "run_times": ["the ground state of a slab in VASP, in PBEsol and then RPBE and then r²SCAN (126 atoms): 3,389 s on 16 vCPUs (AMD EPYC).", "a core hole of a slab in VASP, in PBEsol and then RPBE and then r²SCAN, 7 runs (126 atoms): 2,881 to 5,513 s each on 16 vCPUs (AMD EPYC, Intel Xeon)."]}